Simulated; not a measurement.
{"formula": "Li2S", "space_group": "Fm-3m", "property": "infrared spectrum", "method": {"name": "r²SCAN, from the harmonic vibrations at Γ and the Born charges", "program": "dft", "known_error": "In our tests of r²SCAN on 200 measured infrared and Raman lines of 41 crystals, half of the frequencies were within 1.6% and nine in ten within 7%, soft ones worst, but no intensity was compared with a measurement."}, "notes": ["By symmetry, the optical modes are T2g, seen in Raman spectra alone; and T1u, seen in infrared spectra alone.", "The lines are at their harmonic, transverse frequencies. Stability away from Γ wasn't calculated. Intensities are areas, averaged over directions and for a mole of the formula as it's written. A relative one has the largest as 100, and is null where symmetry forbids the line. Only the main shares of the kinetic energy are given.", "The remaining notes are on the crystal's structure and ground state.", "The gap in r²SCAN is typically 20 to 30% too narrow, by our tests."], "structure": {"cell": {"a": 5.69}, "sites": [["Li", "8c", 0.25, 0.25, 0.25], ["S", "4a", 0, 0, 0]], "relaxed_in": "r²SCAN", "starting_structure": "a measured one from the Crystallography Open Database"}, "values": {"infrared_active_lines": 1, "strongest_line_cm-1": 333, "its_intensity_km_per_mol": 1085, "total_intensity_km_per_mol": 1085, "highest_polar_longitudinal_frequency_cm-1": 469, "lines": [{"frequency_cm-1": 333, "symmetry": "T1u", "relative_intensity": 100, "raman_active": false, "kinetic_energy": "Li 70%, S 30%"}, {"frequency_cm-1": 384, "symmetry": "T2g", "relative_intensity": null, "raman_active": true, "kinetic_energy": "Li 100%"}]}, "measured": ["The measured highest Raman-active phonon that isn't an LO mode is 373 cm⁻¹, by Raman spectroscopy, on a deposit on a glassy carbon electrode (Prehal et al., Nature Communications, 2022).", "A measured frequency includes anharmonicity, which a harmonic one leaves out, and a mode that the measurement doesn't see can lie higher."], "ground_state": {"method": "r²SCAN", "program": "dft", "energy_above_hull_meV_per_atom": 0, "magnetic_order": "none"}, "notes_on_the_results": {"notes": ["The Born charges, as means over directions and each element's atoms, are 0.95 for Li and −1.90 for S. A flat surface's strongest phonon polariton, at which the permittivity is −1, lies at 443 cm⁻¹."]}, "run_times": {"this_property": ["r²SCAN DFPT Γ-point phonons, permittivity and Born charges with their ground state (3 atoms, 6×6×6 k-mesh, further k-points of its own for the field's response): 13 s on 4 vCPUs (Intel Xeon)."]}}